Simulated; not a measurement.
{"formula": "ErBi2O4Cl", "space_group": "P4/mmm", "property": "lattice thermal conductivity", "of": {"temperature_K": 300}, "method": {"name": "the phonons' Boltzmann equation with three-phonon, four-phonon and isotope scattering, and wave-like tunnelling between branches, on forces from r²SCAN", "program": "Our DFT code, phono3py 4.13 and FourPhonon 1.3, with our own scripts for the force constants", "known_error": "In our test of r²SCAN near 300 K on 44 crystals that are bonded in three dimensions, it lay typically 13% above single crystals' measured values and 50% above polycrystals', and one in ten was off by a factor of 2."}, "notes": ["The conductivity is a mean over directions, for the perfect lattice as it is at 0 K, whether or not that survives to this temperature.", "The force constants were fitted to the forces in 90 randomly displaced supercells, with Born charges found by perturbation theory in our DFT code with r²SCAN.", "The strongest bonds set the cubic forces' share, which says little of a loosely held atom.", "The carriers' medians are weighted by the heat that each mode carries, and that of the free path needn't be the product of the other two. These medians follow whichever modes still carry the heat, so more scattering can raise them.", "The carriers' speed along a direction is only its part that way, and the figures that name no direction are of the mean.", "Branches are counted from the lowest at each wavevector.", "The phonons' mesh has 1,575 wavevectors, and a listed mode's share of the heat is that of all its equivalent wavevectors together. The modes nearest Γ also stand for the longer waves that the mesh misses, so their shares, and those of the lowest frequencies, depend on the mesh.", "Tunnelling between branches is in the conductivity, and is left out of the shares of the heat and of the medians.", "The grains' walls are taken to scatter every phonon. The values by axis within one grain have the bulk crystal's tunnelling.", "The 4f levels of Er, which scatter phonons and hold heat in a real crystal, are left out.", "Wavevectors q are in the reciprocal axes of the conventional cell.", "The vibrations are calculated without spin–orbit coupling, which can shift them with such heavy atoms.", "Our tests of these vibrations against measurement had no crystal with a partly filled 4f shell in the core.", "The remaining notes are on the crystal's structure and ground state.", "Er is calculated as trivalent, with its 4f electrons held in the core, so their moment and levels are left out. Its PAW file is pslibrary's, regenerated with an added f projector that was set by agreement with VASP.", "The gap in r²SCAN is typically 20 to 30% too narrow, by our tests.", "With spin–orbit coupling a gap in r²SCAN is usually too narrow, so it needn't be nearer the real one than the gap without.", "The ground state's values with spin–orbit coupling are our DFT code's without it, plus the changes that VASP finds in r²SCAN, since our DFT code can't add it with our PAW files that hold 4f electrons in the core."], "caution": "Some of these results are doubtful; see the notes after them.", "values": {"conductivity_W_per_m_K": 6.5, "conductivity_by_axis_W_per_m_K": {"a": 9.1, "b": 9.1, "c": 1.1}, "isotopically_pure_conductivity_W_per_m_K": 6.5, "conductivity_in_100_nm_grains_W_per_m_K": 4.8, "conductivity_by_axis_within_one_100_nm_grain_W_per_m_K": {"a": 6.8, "b": 6.8, "c": 0.84}, "frequency_below_which_heat_is_carried_in_100_nm_grains_cm-1": {"50%": 74, "90%": 335}, "percent_of_heat_by_the_lowest_three_branches_in_100_nm_grains": 58, "lattice_thermal_diffusivity_mm2_per_s": 3.0, "isochoric_heat_capacity_MJ_per_m3_K": 2.13, "heat_carriers": {"median_free_path_nm": 27, "median_speed_km_per_s": 2.2, "median_lifetime_ps": 12, "percent_of_heat_capacity_that_carries_half_the_heat": 3.0}, "heat_carriers_along_the_best_direction": {"median_speed_km_per_s": 2.0, "median_lifetime_ps": 11, "percent_of_heat_capacity_that_carries_half_the_heat": 2.0}, "heat_carriers_along_the_worst_direction": {"median_speed_km_per_s": 1.2, "median_lifetime_ps": 24, "percent_of_heat_capacity_that_carries_half_the_heat": 0.33}, "frequency_below_which_heat_is_carried_cm-1": {"50%": 61, "90%": 313}, "percent_of_heat_by_frequency_cm-1": {"0 to 50": 38, "50 to 100": 39, "100 to 150": 7, "150 to 200": 1, "200 to 250": 0, "250 to 300": 2, "300 to 350": 5, "350 to 400": 3, "over 400": 3}, "percent_of_heat_by_branch": {"1": 19, "2": 26, "3": 22, "4": 7, "5": 5, "6": 1, "7 to 24": 20}, "modes_that_carry_the_most_heat": [{"branch": 2, "at": "q = (1/15, 0, 0)", "equivalent_wavevectors": 4, "frequency_cm-1": 19, "speed_km_per_s": 3.1, "lifetime_ps": 120, "percent_of_heat": 3.0}, {"branch": 3, "at": "q = (1/15, 0, 0)", "equivalent_wavevectors": 4, "frequency_cm-1": 27, "speed_km_per_s": 4.5, "lifetime_ps": 49, "percent_of_heat": 2.4}, {"branch": 3, "at": "q = (1/15, 1/15, 1/7)", "equivalent_wavevectors": 8, "frequency_cm-1": 43, "speed_km_per_s": 4.5, "lifetime_ps": 24, "percent_of_heat": 1.7}, {"branch": 3, "at": "q = (1/15, 0, 1/7)", "equivalent_wavevectors": 8, "frequency_cm-1": 29, "speed_km_per_s": 4.0, "lifetime_ps": 26, "percent_of_heat": 1.7}, {"branch": 2, "at": "q = (2/15, 1/15, 1/7)", "equivalent_wavevectors": 16, "frequency_cm-1": 33, "speed_km_per_s": 2.7, "lifetime_ps": 33, "percent_of_heat": 1.5}, {"branch": 3, "at": "q = (2/15, 1/15, 1/7)", "equivalent_wavevectors": 16, "frequency_cm-1": 61, "speed_km_per_s": 3.8, "lifetime_ps": 15, "percent_of_heat": 1.4}, {"branch": 3, "at": "q = (1/15, 1/15, 0)", "equivalent_wavevectors": 4, "frequency_cm-1": 42, "speed_km_per_s": 4.8, "lifetime_ps": 26, "percent_of_heat": 1.2}, {"branch": 2, "at": "q = (2/15, 1/15, 0)", "equivalent_wavevectors": 8, "frequency_cm-1": 32, "speed_km_per_s": 2.9, "lifetime_ps": 43, "percent_of_heat": 1.1}], "heat_capacity_weighted_anharmonic_linewidth_percent_of_frequency": 2.8, "cubic_forces_at_classical_thermal_displacements_percent_of_harmonic": 15, "four_phonon_percent_of_heat_carrying_phonons_scattering": 8, "tunnelling_percent_of_conductivity": 3}, "structure": {"cell": {"a": 3.84, "c": 8.956}, "sites": [["Er", "1a", 0, 0, 0], ["Bi", "2h", 0.5, 0.5, 0.2761], ["O", "4i", 0, 0.5, 0.1513], ["Cl", "1b", 0, 0, 0.5]], "relaxed_in": "r²SCAN", "starting_structure": "a measured one from the Crystallography Open Database"}, "ground_state": {"method": "r²SCAN", "program": "our DFT code", "energy_above_hull_meV_per_atom": 0, "magnetic_order_without_4f_moments": "none"}, "notes_on_the_results": {"notes": ["The conductivity would be 11% higher without four-phonon scattering, and unchanged in the relaxation-time approximation.", "Our own correction for the longest sound waves, which phono3py's mesh samples poorly, gives 6% of the conductivity.", "Tunnelling isn't calculated again for the mean values without four-phonon scattering, with one isotope of each element and in grains, but is held at 0.23 W/(m K).", "By the fitted force constants, the lowest optical mode at Γ is 58 cm⁻¹, moving the atoms mostly perpendicular to c, with 96% of its kinetic energy on Bi; and the lowest mode of the waves that double the cell, at Z, is 22 cm⁻¹, moving the atoms mostly perpendicular to c, with 67% of its kinetic energy on Bi and 24% on Er. Under 40 cm⁻¹ the fit can be off by tens of cm⁻¹, and can hide a weak instability.", "A separate calculation of its harmonic spectrum, by frozen waves, found no imaginary mode at its own wavevectors.", "The remaining notes are on the crystal's structure and ground state.", "The ground state's band edges weren't searched for again with spin–orbit coupling, so its gap with that may be too wide."]}, "run_times": {"this_property": ["Drawing of randomly displaced supercells: 1 s on 4 vCPUs (AMD EPYC).", "Our DFT code, r²SCAN single point, 80 runs: from 13 s (24 atoms, 12 k-points) to 34 s (40 atoms, 10 k-points) on 4 vCPUs (AMD EPYC), summing to 33 min.", "Our DFT code, r²SCAN single point, 14 runs: from 12 s (40 atoms, 12 k-points) to 21 s (40 atoms, 3×3×3 k-mesh) on 16 vCPUs (AMD EPYC), summing to 3.5 min.", "Our DFT code, r²SCAN DFPT permittivity and Born charges with their ground state (8 atoms, 100 k-points, 400-point k-mesh for the field's response in a reduced basis, 1,176-point k-mesh for the sum of the electric susceptibility): 2.2 min on 4 vCPUs (AMD EPYC).", "phono3py and FourPhonon, phonon Boltzmann transport with three-phonon scattering and randomly sampled four-phonon processes, after a fit of force constants to given forces (8 atoms, 1,575 three-phonon q-points): 5.2 min on 16 vCPUs (AMD EPYC).", "Together these used 4.7 vCPU-hours."]}}